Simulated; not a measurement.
{"series": "Interstitial F at the interface, for amorphous SiO₂ between electrodes, by the electrode", "what_changes": "the electrode", "about": "These values are gathered from the members' own records, and the series may have further members that aren't given here. A pair of members is compared in the methods that have both. The methods disagree on it if two put it in opposite orders, each by more than any stated margin, and it's otherwise too close to tell if one is within that margin. Signs are counted likewise. A percentage is null where the mean size is within the margin. Agreement between methods doesn't show that they're right.", "quantities": [{"quantity": "the formation energy at the electrode's Fermi level, with atoms from their elements, in eV", "methods_and_checks": ["Plane-wave PAW DFT, with waves that fade out about a cutoff of 510 eV and end at 561, a shifted 2×2×1 k-mesh and 0.2 eV of Gaussian smearing, extrapolated to none. The meta-GGA r²SCAN relaxed all the atoms, and so did the screened hybrid HSE06 for a defect that was put over 3.5 Å into the oxide. The other values, with the meta-GGA LAK's and the GGA PBEsol's, are single points on r²SCAN's structures. Each functional's last run had a search for lower electronic states, and a free spin unless a note says otherwise. A hybrid gives the oxide the widest gap of these, and is the least suited to the metal. Against 10 measured barriers for electrons, in stacks with stoichiometric interfaces, HSE06 was 1.34 eV off on average (42% of their size), mostly too low. That failed our check, as it did no better between like cases than predicting no change. Against 8 measured barriers for electrons, in stacks with oxidised interfaces, HSE06 was 0.80 eV off on average (25% of their size), mostly too low. That failed our check, as it did no better between like cases than predicting no change. A defect's shift of the barrier had the measured sign in 9 of 9 cases in HSE06, as a median over sites, though 7 of those medians were under 0.1 eV. No formation energy or size of a shift was checked. The members also differ in their sites' own bonding. Each stack has its own density, of 6 to 11 × 10¹³ defects per cm², and no energy is corrected to a lone defect."], "members": [{"member": "Mo(110) with 1.8 more O per nm², 1.7 Å from the electrode's outer plane at interface 1", "note": "In r²SCAN the bonding also changed over 5 Å from the defect (Mo7–O154 and Mo11–O122), which is particular to this model, and the bands' shifts include that dipole. ", "HSE06": -4.16, "LAK": -4.44, "r²SCAN": -4.32, "PBEsol": -4.02}, {"member": "Ru(0001) with 1.1 more O per nm², 1.7 Å from the electrode's outer plane at interface 1", "note": "With a free spin HSE06 makes a false magnet of this electrode (0.32 μB on its average atom), so its values here have no spin.", "HSE06": -3.18, "LAK": -3.42, "r²SCAN": -3.37, "PBEsol": -3.18}, {"member": "TaN(001) with 4.0 more O per nm², 1.7 Å from the electrode's outer plane at interface 1", "HSE06": -4.07, "LAK": -4.41, "r²SCAN": -4.28, "PBEsol": -3.94}, {"member": "TiN(001) with 1.7 more O per nm², 2.0 Å from the electrode's outer plane at interface 1", "HSE06": -4.65, "LAK": -4.81, "r²SCAN": -4.79, "PBEsol": -4.58}, {"member": "W(110) with 1.8 more O per nm², 1.6 Å from the electrode's outer plane at interface 1", "HSE06": -3.76, "LAK": -4.05, "r²SCAN": -4.02, "PBEsol": -3.79}], "agreement": {"margin": 0.05, "all methods": {"on_each_member's_sign": {"agree": 5, "disagree": 0}, "on_each_pair's_order": {"agree": 9, "disagree": 0, "too_close_to_tell": 1}}, "LAK against HSE06": {"on_each_member's_sign": {"agree": 5, "disagree": 0}, "on_each_pair's_order": {"agree": 9, "disagree": 0, "too_close_to_tell": 1}, "mean_difference": -0.262, "mean_absolute_difference_as_percent_of_the_mean_size": 6.6, "mean_absolute_difference_in_changes_between_members_as_percent_of_their_mean_size": 12.3}, "r²SCAN against HSE06": {"on_each_member's_sign": {"agree": 5, "disagree": 0}, "on_each_pair's_order": {"agree": 9, "disagree": 0, "too_close_to_tell": 1}, "mean_difference": -0.192, "mean_absolute_difference_as_percent_of_the_mean_size": 4.8, "mean_absolute_difference_in_changes_between_members_as_percent_of_their_mean_size": 8.7}, "PBEsol against HSE06": {"on_each_member's_sign": {"agree": 5, "disagree": 0}, "on_each_pair's_order": {"agree": 10, "disagree": 0}, "mean_difference": 0.062, "mean_absolute_difference_as_percent_of_the_mean_size": 1.9, "mean_absolute_difference_in_changes_between_members_as_percent_of_their_mean_size": 14.1}}}, {"quantity": "the shift of the electron barrier at the nearer interface, scaled in proportion to 10¹⁴ defects per cm², in eV", "methods_and_checks": ["Plane-wave PAW DFT, with waves that fade out about a cutoff of 510 eV and end at 561, a shifted 2×2×1 k-mesh and 0.2 eV of Gaussian smearing, extrapolated to none. The meta-GGA r²SCAN relaxed all the atoms, and so did the screened hybrid HSE06 for a defect that was put over 3.5 Å into the oxide. The other values, with the meta-GGA LAK's and the GGA PBEsol's, are single points on r²SCAN's structures. Each functional's last run had a search for lower electronic states, and a free spin unless a note says otherwise. A hybrid gives the oxide the widest gap of these, and is the least suited to the metal. Against 10 measured barriers for electrons, in stacks with stoichiometric interfaces, HSE06 was 1.34 eV off on average (42% of their size), mostly too low. That failed our check, as it did no better between like cases than predicting no change. Against 8 measured barriers for electrons, in stacks with oxidised interfaces, HSE06 was 0.80 eV off on average (25% of their size), mostly too low. That failed our check, as it did no better between like cases than predicting no change. A defect's shift of the barrier had the measured sign in 9 of 9 cases in HSE06, as a median over sites, though 7 of those medians were under 0.1 eV. No formation energy or size of a shift was checked. The members also differ in their sites' own bonding. Each stack has its own density, of 6 to 11 × 10¹³ defects per cm², and no energy is corrected to a lone defect."], "members": [{"member": "Mo(110) with 1.8 more O per nm², 1.7 Å from the electrode's outer plane at interface 1", "note": "In r²SCAN the bonding also changed over 5 Å from the defect (Mo7–O154 and Mo11–O122), which is particular to this model, and the bands' shifts include that dipole. ", "HSE06": 0.03, "LAK": 0.03, "r²SCAN": 0.02, "PBEsol": 0.01}, {"member": "Ru(0001) with 1.1 more O per nm², 1.7 Å from the electrode's outer plane at interface 1", "note": "With a free spin HSE06 makes a false magnet of this electrode (0.32 μB on its average atom), so its values here have no spin.", "HSE06": 0.13, "LAK": 0.12, "r²SCAN": 0.1, "PBEsol": 0.08}, {"member": "TaN(001) with 4.0 more O per nm², 1.7 Å from the electrode's outer plane at interface 1", "HSE06": 0.35, "LAK": 0.34, "r²SCAN": 0.31, "PBEsol": 0.29}, {"member": "TiN(001) with 1.7 more O per nm², 2.0 Å from the electrode's outer plane at interface 1", "HSE06": 0.34, "LAK": 0.33, "r²SCAN": 0.33, "PBEsol": 0.31}, {"member": "W(110) with 1.8 more O per nm², 1.6 Å from the electrode's outer plane at interface 1", "HSE06": 0.08, "LAK": 0.08, "r²SCAN": 0.07, "PBEsol": 0.06}], "agreement": {"margin": 0.02, "all methods": {"on_each_member's_sign": {"agree": 4, "disagree": 0, "too_close_to_tell": 1}, "on_each_pair's_order": {"agree": 8, "disagree": 0, "too_close_to_tell": 2}}, "LAK against HSE06": {"on_each_member's_sign": {"agree": 5, "disagree": 0}, "on_each_pair's_order": {"agree": 9, "disagree": 0, "too_close_to_tell": 1}, "mean_difference": -0.006, "mean_absolute_difference_as_percent_of_the_mean_size": 3.2, "mean_absolute_difference_in_changes_between_members_as_percent_of_their_mean_size": 3.3}, "r²SCAN against HSE06": {"on_each_member's_sign": {"agree": 4, "disagree": 0, "too_close_to_tell": 1}, "on_each_pair's_order": {"agree": 9, "disagree": 0, "too_close_to_tell": 1}, "mean_difference": -0.02, "mean_absolute_difference_as_percent_of_the_mean_size": 10.8, "mean_absolute_difference_in_changes_between_members_as_percent_of_their_mean_size": 8.9}, "PBEsol against HSE06": {"on_each_member's_sign": {"agree": 4, "disagree": 0, "too_close_to_tell": 1}, "on_each_pair's_order": {"agree": 8, "disagree": 0, "too_close_to_tell": 2}, "mean_difference": -0.036, "mean_absolute_difference_as_percent_of_the_mean_size": 19.4, "mean_absolute_difference_in_changes_between_members_as_percent_of_their_mean_size": 12.2}}}]}